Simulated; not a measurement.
{"formula": "Ca2Ga2Si", "space_group": "C2/m", "property": "electric field gradients and quadrupole couplings", "method": {"name": "r²SCAN", "program": "dft", "known_error": "In our tests on 74 crystals, 83 quadrupole couplings of various elements lay typically 10% from the measured ones, and within 25% four times in five, though small ones can be far off."}, "notes": ["The gradients are for atoms at rest. Vzz is the tensor's principal value of largest size. A coupling is the size of eQVzz/h, for the isotope's tabulated quadrupole moment Q (Stone, IAEA, INDC(NDS)-0833, 2021). A site's number counts its element's sites in the structure's order."], "caution": "Some of these results are doubtful; see the notes after them.", "structure": {"cell": {"a": 11.385, "b": 4.072, "c": 10.979, "beta": 114.23}, "sites": [["Ca", "4i", 0.1036, 0, 0.3987], ["Ca", "4i", 0.2901, 0, 0.8528], ["Ga", "4i", 0.033, 0, 0.9102], ["Ga", "4i", 0.3806, 0, 0.3868], ["Si", "4i", 0.4308, 0, 0.1871]], "relaxed_in": "r²SCAN", "starting_structure": "a calculated one from the Alexandria database"}, "values": {"sites": {"Ca1": {"Vzz_1e21_V_per_m2": -1.33, "asymmetry": 0.52, "isotope": "43Ca", "quadrupole_coupling_size_MHz": 1.31, "highest_NQR_line_MHz": 0.273}, "Ca2": {"Vzz_1e21_V_per_m2": -0.84, "asymmetry": 0.88, "isotope": "43Ca", "quadrupole_coupling_size_MHz": 0.827, "highest_NQR_line_MHz": 0.162}, "Ga1": {"Vzz_1e21_V_per_m2": -3.44, "asymmetry": 0.95, "Vzz_axis": "towards a neighbouring Ga", "isotope": "69Ga", "quadrupole_coupling_size_MHz": 14.2, "highest_NQR_line_MHz": 8.1}, "Ga2": {"Vzz_1e21_V_per_m2": -3.91, "asymmetry": 0.65, "Vzz_axis": "at 41° to its shortest bond (to Si)", "isotope": "69Ga", "quadrupole_coupling_size_MHz": 16.2, "highest_NQR_line_MHz": 8.64}, "Si": {"Vzz_1e21_V_per_m2": -1.45, "asymmetry": 0.17}}}, "ground_state": {"method": "r²SCAN", "program": "dft", "energy_above_hull_meV_per_atom": 53, "magnetic_order": "none"}, "notes_on_the_results": {"notes": ["By Löwdin's projections, Ga1's p orbital along the axis of Vzz holds 0.81 electrons, and the two across it 0.83 each on average; Ga2's p orbital along the axis of Vzz holds 0.90 electrons, and the two across it 0.80 each on average. These counts move charge from anions to cations, so they compare only between sites with like neighbours, and to about 0.03 electron. In our tests an imbalance of under 0.2 electron followed the gradient poorly.", "At Ca1, Ca2 and Si, a coarser mesh of k-points may change the gradient by up to a quarter, or by 0.04 × 10²¹ V/m² where it is small.", "Where the asymmetry is near 1, Vzz's sign and axis say little."]}, "run_times": {"this_property": ["r²SCAN single point with electric field gradients, 2 runs (10 atoms): 18 s (972 k-points) and 25 s (1,800 k-points) on 16 vCPUs (AMD EPYC).", "r²SCAN single point (10 atoms, 384 k-points): 13 s on 16 vCPUs (AMD EPYC).", "Together these used 15 vCPU-minutes."]}}